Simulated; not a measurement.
{"formula": "Sm2Rh3Ge", "space_group": "R-3m", "property": "electric field gradients and quadrupole couplings", "method": {"name": "r²SCAN", "program": "our DFT code", "known_error": "In our tests on 74 crystals, 83 quadrupole couplings of various elements lay typically 10% from the measured ones, and within 25% four times in five, though small ones can be far off."}, "notes": ["The gradients are for atoms at rest. Vzz is the tensor's principal value of largest size. A coupling is the size of eQVzz/h, for the isotope's tabulated quadrupole moment Q (Stone, IAEA, INDC(NDS)-0833, 2021).", "In our tests on five metals of lanthanides with 4f in the core, each relaxed in both codes, our DFT code's and VASP's gradients at atoms other than the lanthanide and Pt differed by up to a quarter, and small ones and their asymmetries by more.", "Any hyperfine field from the 4f moments of Sm is left out.", "The remaining notes are on the crystal's structure and ground state.", "Sm is calculated as trivalent, with its 4f electrons held in the core, so their moment and levels are left out. Its PAW file is pslibrary's, regenerated with an added f projector that was set by agreement with VASP."], "caution": "Some of these results are doubtful; see the notes after them.", "values": {"sites": {"Sm": {"Vzz_1e21_V_per_m2": null}, "Rh": {"Vzz_1e21_V_per_m2": 8.41, "asymmetry": 0.73}, "Ge": {"Vzz_1e21_V_per_m2": -5.33, "asymmetry": 0.0, "Vzz_axis": "along c", "isotope": "73Ge", "quadrupole_coupling_size_MHz": 25.3, "highest_NQR_line_MHz": 4.21}}}, "structure": {"cell": {"a": 5.621, "c": 11.892}, "sites": [["Sm", "6c", 0, 0, 0.3712], ["Rh", "9d", 0.5, 0, 0.5], ["Ge", "3a", 0, 0, 0]], "relaxed_in": "r²SCAN", "starting_structure": "a calculated one from the Materials Project"}, "ground_state": {"method": "r²SCAN", "program": "our DFT code", "energy_above_hull_meV_per_atom": 0, "magnetic_order_without_4f_moments": "none"}, "notes_on_the_results": {"notes": ["In 10²¹ V/m², Vzz comes out as +9.26 (asymmetry 0.00) at Sm. That isn't given as a value, since the 4f electrons are frozen as a round shell, which leaves out their own gradient.", "By Löwdin's projections, Ge's p orbital along the axis of Vzz holds 1.04 electrons, and the two across it 0.98 each on average. These counts move charge from anions to cations, so they compare only between sites with like neighbours, and to about 0.03 electron. In our tests an imbalance of under 0.2 electron followed the gradient poorly.", "At Rh, a coarser mesh of k-points may change the gradient by up to a quarter, or by 0.04 × 10²¹ V/m² where it is small."]}, "run_times": {"this_property": ["Our DFT code, r²SCAN single point with electric field gradients (6 atoms, 16×16×16 k-mesh): 13 s on 16 vCPUs (AMD EPYC).", "Our DFT code, r²SCAN single point with electric field gradients (6 atoms, 13×13×13 k-mesh): 27 s on 4 vCPUs (AMD EPYC).", "Our DFT code, r²SCAN single point (6 atoms, 10×10×10 k-mesh): 21 s on 4 vCPUs (AMD EPYC).", "Together these used 6.7 vCPU-minutes."]}}